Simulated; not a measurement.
{"formula": "LaCoC2", "space_group": "Amm2", "property": "electric field gradients and quadrupole couplings", "method": {"name": "r²SCAN", "program": "dft", "known_error": "In our tests on 74 crystals, 83 quadrupole couplings of various elements lay typically 10% from the measured ones, and within 25% four times in five, though small ones can be far off."}, "notes": ["The gradients are for atoms at rest. Vzz is the tensor's principal value of largest size. A coupling is the size of eQVzz/h, for the isotope's tabulated quadrupole moment Q (Stone, IAEA, INDC(NDS)-0833, 2021).", "The remaining notes are on the crystal's structure and ground state.", "r²SCAN puts the magnetic metals Cr, Fe and Co too low in energy beside many of their compounds, so one that has been made can seem unstable, most of all where that element is among its competing phases."], "caution": "Some of these results are doubtful; see the notes after them.", "structure": {"cell": {"a": 3.937, "b": 4.528, "c": 6.108}, "sites": [["La", "2a", 0, 0, 0], ["Co", "2b", 0.5, 0, 0.3872], ["C", "4e", 0.5, 0.1513, 0.6919]], "relaxed_in": "r²SCAN", "starting_structure": "a calculated one from the Alexandria database"}, "values": {"sites": {"La": {"Vzz_1e21_V_per_m2": -13.0, "asymmetry": 0.14, "isotope": "139La", "quadrupole_coupling_size_MHz": 64.7, "highest_NQR_line_MHz": 13.8}, "Co": {"Vzz_1e21_V_per_m2": 10.6, "asymmetry": 0.28, "Vzz_axis": "along a", "isotope": "59Co", "quadrupole_coupling_size_MHz": 108, "highest_NQR_line_MHz": 22.9}, "C": {"Vzz_1e21_V_per_m2": -3.16, "asymmetry": 0.95}}}, "ground_state": {"method": "r²SCAN", "program": "dft", "energy_above_hull_meV_per_atom": 21, "magnetic_order": "none"}, "notes_on_the_results": {"notes": ["By Löwdin's projections, Co's d orbitals hold 7.82 electrons, and dxy + dx²−y² − (dxz + dyz)/2 − dz² is −0.23, with z along the axis of Vzz. These counts move charge from anions to cations, so they compare only between sites with like neighbours, and to about 0.03 electron. A positive imbalance makes Vzz more positive, but uneven p orbitals, which aren't counted, often outweigh it.", "At La and C, a coarser mesh of k-points may change the gradient by up to a quarter, or by 0.04 × 10²¹ V/m² where it is small.", "Where the asymmetry is near 1, Vzz's sign and axis say little.", "The remaining notes are on the crystal's structure and ground state.", "The crystal lies 21 meV per atom above another structure of this formula, one from the Materials Project in space group Cc."]}, "run_times": {"this_property": ["r²SCAN single point with electric field gradients, 2 runs (4 atoms): 25 s (7,128 k-points) and 45 s (18,750 k-points) on 16 vCPUs (Intel Xeon).", "r²SCAN single point (4 atoms, 4,032 k-points): 80 s on 4 vCPUs (Intel Xeon).", "Together these used 24 vCPU-minutes."]}}